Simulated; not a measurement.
{"formula": "Fe2Ni3", "space_group": "C2/m", "property": "magnetocrystalline anisotropy and orbital moments", "method": {"name": "r²SCAN with spin–orbit coupling, in the projected form, by second variation, summed by tetrahedra", "program": "dft", "known_error": "On 20 ferromagnetic metals in our tests, given their measured structures and orders, it had the measured easy direction for 16 and the anisotropy constant within a factor of two for 10, but another order can reverse its sign. r²SCAN has no unique form for spins that can tilt. On 60 random magnets with small cells, in the DFT code but with smearing, older PAW data and coarser k-meshes, the spin–orbit part in its multicollinear form, which we trust less, differed from the projected form's by a median of 21%, and had the other sign for 6. In the projected form, second variation came within 10% of self-consistent runs for 56 of the 58 of those that had both."}, "notes": ["The anisotropy field is 2K/M, the magnetic hardness is √(K/μ₀M²), and the bound on the energy product is for a coercivity as large as that field.", "The anisotropy is for 0 K, and includes the dipolar energy. We haven't tested the orbital moments against measurements.", "An element's sites are numbered as they come in the structure.", "The remaining notes are on the crystal's structure and ground state.", "r²SCAN puts the magnetic metals Cr, Fe and Co too low in energy beside many of their compounds, so one that has been made can seem unstable, most of all where that element is among its competing phases.", "r²SCAN can give a metal moments that are too large, or that the real one lacks, and can choose the wrong order."], "values": {"anisotropy_constant_MJ_per_m3": 0.67, "anisotropy_energy_meV_per_magnetic_atom": 0.046, "easy_axis": "[1 0 0.30]", "hard_axis": "[0.40 0 1]", "direction_is_clear_of_the_k_point_error": true, "anisotropy_field_T": 1.0, "magnetic_hardness_parameter": 0.55, "bound_on_the_energy_product_kJ_per_m3": 562, "spin_magnetisation_T": 1.68, "orbital_moments_μB": {"spins along [1 0 0.30]": {"Fe": 0.065, "Ni1": 0.042, "Ni2": 0.056}, "spins along b": {"Fe": 0.055, "Ni1": 0.048, "Ni2": 0.049}}}, "measured": ["Measured on Fe0.4Ni0.6 (alloy, Fm-3m): saturation moment per atom 1.5 μB (magnetisation)."], "structure": {"cell": {"a": 7.859, "b": 3.513, "c": 5.565, "beta": 133.83}, "sites": [["Fe", "4i", 0.4081, 0, 0.2034], ["Ni", "2a", 0, 0, 0], ["Ni", "4i", 0.1996, 0, 0.6023]], "relaxed_in": "r²SCAN", "starting_structure": "a calculated one from the Alexandria database"}, "ground_state": {"method": "r²SCAN", "program": "dft", "energy_above_hull_meV_per_atom": 41, "magnetic_order": "ferromagnetic"}, "notes_on_the_results": {"notes": ["Spin–orbit coupling is added to the collinear state by second variation. In r²SCAN the spin moments within atomic spheres are Fe 3.04, Ni1 0.81, Ni2 0.76 μB. The magnetic atoms are taken to be those of Fe, Ni1 and Ni2.", "The easiest direction is [1 0 0.30]. Spins along b cost 0.046 meV per magnetic atom more, and along [0.40 0 1], the hardest, 0.124. The barrier between the first two is K = 0.67 MJ/m³, to within about 0.02 from the k-points and how they are summed.", "In meV per magnetic atom, the energy along b less that along [1 0 0.30] is made of +0.048 from spin–orbit coupling in second variation with smearing, +0.003 from removing the smearing and −0.005 from the dipolar fields between the atoms (without a sample's shape). Half the change in each element's spin–orbit energy is Fe +0.037, Ni +0.011. That splits what two elements cause together equally between them, and would add up to the first part if second order were exact.", "Orbital moments are means over a site's atoms, projected on orthogonalised (Löwdin) atomic orbitals, in second variation, and positive where parallel to the atom's spin.", "The dipolar part is summed over the spin density of the run without spin–orbit coupling. It leaves out each atom's field on itself, taking an atom to be all the points that lie nearest to it.", "In its projected form, r²SCAN sees the spin density only along the direction that is being tested, so a tilt of the spins away from that direction has no exchange field.", "The finest k-mesh has 6,912 points. The directions' energies are summed on it by tetrahedra, which have no smearing but converge more slowly with the k-mesh. The density, the spin and orbital moments and the elements' shares have a Gaussian smearing of 0.1 eV. The PAW data and the cutoff, of 561 eV, are the defaults of the DFT code."]}, "run_times": {"this_property": ["r²SCAN single point (5 atoms, 864 k-points, spin-polarised): 23 s on 4 vCPUs (Intel Xeon).", "NumPy and SciPy, dipolar sum over the spin density: 2 s on 4 vCPUs (Intel Xeon).", "r²SCAN single point with force-theorem magnetic anisotropy, continued from the converged state (5 atoms, 864 k-points, 6,912-point k-mesh for the non-self-consistent bands, spin-polarised): 4.5 min on 4 vCPUs (Intel Xeon).", "Together these used 20 vCPU-minutes."]}}